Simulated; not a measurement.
{"formula": "Ti3NbIr", "space_group": "P-1", "property": "Bader charges", "method": {"name": "r²SCAN, with Bader's analysis of the density", "program": "our DFT code", "known_error": "In our tests on over 100 crystals, our DFT code's and VASP's mean charges of an element differed by 0.01 e in the median, and by about 0.3 e at most, in perchlorates, where our DFT code's match a calculation with all the electrons."}, "notes": ["Sites are numbered by element in the order of the structure's list, and are given only where an element's atoms differ by 0.05 e or more.", "A Bader charge is not an oxidation state: in a salt it's usually smaller, and in an alloy it also counts how the atoms share the space.", "Our own script averages the atoms' charges, and gives any maximum of the density on a bond between two like atoms of a non-metal or metalloid to those atoms.", "Electrons between the atoms, as in an electride, count as an atom's unless the density has a maximum there.", "The values leave out spin–orbit coupling."], "values": {"mean_charges_e": {"Ti": 0.92, "Nb": -0.31, "Ir": -2.44}, "charges_of_unlike_sites_e": {"Ti1": 0.8, "Ti2": 0.97, "Ti3": 0.98}, "mean_basin_volumes_Å3": {"Ti": 11.8, "Nb": 19.7, "Ir": 25.6}}, "structure": {"cell": {"a": 5.264, "b": 5.262, "c": 6.974, "alpha": 78.82, "beta": 68.7, "gamma": 63.99}, "sites": [["Ti", "2i", 0.2333, 0.4792, 0.1099], ["Ti", "2i", 0.2398, 0.2412, 0.5022], ["Ti", "2i", 0.2653, 0.0432, 0.9035], ["Nb", "2i", 0.2483, 0.649, 0.7028], ["Ir", "2i", 0.2544, 0.8508, 0.295]], "relaxed_in": "r²SCAN", "starting_structure": "a calculated one from the Alexandria database"}, "ground_state": {"method": "r²SCAN", "program": "our DFT code", "energy_above_hull_meV_per_atom": 63, "magnetic_order": "none"}, "run_times": {"this_property": ["Our DFT code, r²SCAN single point with Bader charges (10 atoms, 600 k-points): 28 s on 16 vCPUs (AMD EPYC)."]}}